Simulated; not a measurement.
{"formula": "Ti2VO6", "space_group": "Pnnm", "property": "Bader charges", "method": {"name": "r²SCAN+U (U = 1.4 eV on Ti and 1 eV on V), with Bader's analysis of the density", "program": "our DFT code", "known_error": "In our tests on over 100 crystals, our DFT code's and VASP's mean charges of an element differed by 0.01 e in the median, and by about 0.3 e at most, in perchlorates, where our DFT code's match a calculation with all the electrons."}, "notes": ["A Bader charge is not an oxidation state: in a salt it's usually smaller, and in an alloy it also counts how the atoms share the space.", "Our own script averages the atoms' charges, and gives any maximum of the density on a bond between two like atoms of a non-metal or metalloid to those atoms.", "The remaining notes are on the crystal's structure and ground state.", "r²SCAN+U can choose the wrong magnetic order, or give one to a crystal that really has none.", "A U can give moments to a compound with one d electron that really has none, as it does the metal SrVO₃, and VO₂, whose ions really pair."], "structure": {"cell": {"a": 4.665, "b": 4.969, "c": 8.412}, "sites": [["Ti", "4e", 0, 0, 0.1932], ["V", "2c", 0, 0.5, 0], ["O", "4g", 0.1867, 0.18, 0], ["O", "8h", 0.2337, 0.6668, 0.1712]], "relaxed_in": "r²SCAN+U (U = 1.4 eV on Ti and 1 eV on V)", "starting_structure": "a calculated one from the Alexandria database"}, "values": {"mean_charges_e": {"Ti": 2.4, "V": 2.23, "O": -1.17}, "mean_basin_volumes_Å3": {"Ti": 6.9, "V": 6.8, "O": 12.8}}, "ground_state": {"method": "r²SCAN+U", "program": "our DFT code", "energy_above_hull_meV_per_atom": 48, "magnetic_order": "antiferromagnetic"}, "notes_on_the_results": {"notes": ["The remaining notes are on the crystal's structure and ground state.", "Another structure of this formula, one from Alexandria in space group P4_2/mnm, lies 29 meV per atom below the crystal."]}, "run_times": {"this_property": ["Our DFT code, r²SCAN+U single point with Bader charges (18 atoms, 192 k-points, spin-polarised): 31 s on 16 vCPUs (AMD EPYC)."]}}